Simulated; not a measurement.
{"formula": "Fr3Am2Cl8", "space_group": "P-1", "property": "magnetic ground state among collinear orders", "method": {"name": "r²SCAN+rVV10", "program": "dft", "known_error": "On compounds of Ce, Yb and the actinides in our tests, it told rightly whether a magnet has a net moment or is an antiferromagnet in 29 of 41, and gave moments to 30 of 43 that have no magnetic order."}, "notes": ["The moments are spins alone, and a site's is that within a sphere whose radius is about 0.4 of its atom's shortest bond.", "The values with spin–orbit coupling rest on a further run, with no atom moved and the spins started along c. All the others leave it out.", "The polarisation is averaged over about 0.1 eV.", "Nearly all the compounds of Am and Fr from which the hull is built are copies of like elements' compounds, so a missing competing phase is likelier than usual.", "A partly filled 5f shell has several states in r²SCAN, and a calculation can end in one that is up to 0.1 eV per atom above the lowest, with another gap and another ranking of the magnetic orders. In our tests, r²SCAN's volumes for metals with moments on americium ran from 4 to 15% too large. In our tests against measurement, r²SCAN bound trivalent americium too weakly, by about 0.8 eV for each Am atom, and tetravalent by 0.4. So it can make americium divalent where it really isn't.", "The moments on americium are the spins alone, without the orbital moment. In trivalent americium, the usual kind, the orbital moment cancels the spin, so americium may really have no moment.", "Without a U, r²SCAN+rVV10 can turn an insulating oxide or halide with moments into a metal.", "r²SCAN+rVV10 can give a metal moments that are too large, or that the real one lacks, and can choose the wrong order."], "caution": "Some of these results are doubtful; see the notes after them.", "structure": {"cell": {"a": 7.293, "b": 7.25, "c": 10.212, "alpha": 113.13, "beta": 91.1, "gamma": 106.84}, "sites": [["Fr", "1a", 0, 0, 0], ["Fr", "2i", 0.3998, 0.756, 0.1746], ["Am", "2i", 0.2494, 0.4899, 0.61], ["Cl", "2i", 0.0407, 0.7658, 0.6327], ["Cl", "2i", 0.0988, 0.3527, 0.8142], ["Cl", "2i", 0.4859, 0.2459, 0.4978], ["Cl", "2i", 0.5315, 0.7497, 0.8478]], "relaxed_in": "r²SCAN+rVV10", "starting_structure": "a guess, made by putting other elements into another crystal's structure, with its cell estimated from like compounds, by learned potentials and a fit to DFT's volumes"}, "values": {"magnetic_order": "ferromagnetic", "kind_of_order_is_decided_in_this_method": false, "net_moment_μB_per_formula_unit": 13.0, "magnetisation_T": 0.32, "site_moments_μB": {"Am": 6.14}, "spin_polarisation_at_fermi_level_percent": 100, "whole_band_gap_of_the_insulating_spin_eV": 5.2, "with_spin_orbit": {"sizes_of_spin_moments_μB": {"Am": 5.96}, "net_spin_moment_μB_per_formula_unit": 12.7}, "without_it_on_the_same_k_points": {"sizes_of_spin_moments_μB": {"Am": 6.14}, "net_spin_moment_μB_per_formula_unit": 13.0}, "list_of_orders": [{"order": "spins opposed in none of the Am–Am pairs at 4.31 Å, none at 4.32 Å, none at 6.40 Å and all at 8.27 Å", "energy_meV_per_magnetic_atom": 0.0}, {"order": "parallel spins", "energy_meV_per_magnetic_atom": 0}, {"order": "spins opposed in none of the Am–Am pairs at 4.31 Å, none at 4.32 Å, all at 6.40 Å and none at 8.27 Å", "energy_meV_per_magnetic_atom": 0.0}, {"order": "spins opposed in none of the Am–Am pairs at 4.31 Å, none at 4.32 Å, all at 6.40 Å and all at 8.27 Å", "energy_meV_per_magnetic_atom": 0.1}, {"order": "spins opposed in all of the Am–Am pairs at 4.31 Å, none at 4.32 Å, none at 6.40 Å and all at 8.27 Å", "energy_meV_per_magnetic_atom": 6.8}]}, "ground_state": {"method": "r²SCAN+rVV10", "program": "dft", "energy_above_hull_meV_per_atom": 35}, "notes_on_the_results": {"notes": ["By their coarse meshes of k-points, the list's energies can be several meV off.", "The crystal's relaxation moved far from the starting structure.", "The magnetic order is undecided, since the lowest states are too close to rank with confidence. One of them has opposed spins and no net moment, and the values are for another.", "This is the lowest state found from 21 collinear starts. The list's distances and energies, per Am, are from rougher runs with fewer k-points, on the structure relaxed from parallel spins. With the full k-points, and relaxed only where that promised a gain, the best other state lies 0.1 meV per Am higher. The list leaves out further states, from +5.6 up.", "It is a half-metal, with its gap in the minority spin. DFT can miss strong correlation in the 5f bands of americium, so the real states at the Fermi level may be quite different.", "Spin–orbit coupling takes the ground state's density of states at the Fermi level from 0.57 to 0.71 per eV per atom."]}}